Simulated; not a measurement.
{"step": "SiIN(C(CH3)(NCH(CH3)2))(CH(CH3)2)* → iPr-amd* + SiI*", "abbreviations": {"iPr-amd": "N,N'-diisopropylacetamidinate, C8H17N2"}, "face": "NiSi(010)", "about": "Part of a network of reactions for the thermal atomic layer deposition of NiSi on itself. The slab was cut from the crystal at rev-vdW-DF2's lattice (a = 5.156, b = 3.364, c = 5.600 Å), and is 6.7 Å thick, with its lowest 40% of atoms held and Ni and Si outermost. In rev-vdW-DF2 its surface energy is 16% above that of the lowest face that was tried, (111), at chemical potentials midway between those of the film's equilibria with its two neighbouring solids. In rev-vdW-DF2's tests of this slab with Cl, CO and an adatom, a finer k-mesh than the energies' moved an energy of adsorption by up to 0.01 eV (0.9%), a wider cell (where the site was the same) by 0.05 eV (3.9%), and more held layers by 0.03 eV (2.3%), where the percentages are of those energies' mean size. Large adsorbates in the wide cell also shift the top atoms sideways, by up to 0.5 Å, which those tests don't cover. ", "method": "Plane-wave PAW DFT in our DFT code. rev-vdW-DF2 made the structures and vibrations, from starts that learned potentials proposed, and r²SCAN+rVV10, optB88-vdW and RPBE are single points on those structures. optB88-vdW is close kin to rev-vdW-DF2, so their agreement shows little, and RPBE has no dispersion, so it binds large fragments too weakly. A star marks what is adsorbed. Each fragment is alone in its cell on a clean face, where a film that grows is crowded and rough. Energies are electronic, with no zero-point energy unless they say so. The slab is Ni60Si60, with its lowest 48 atoms held, in a cell of 1.73 nm² by 25 Å, with a dipole correction. Its k-mesh is 2×2 shifted for structures and 3×3 shifted for energies, which are extrapolated from a Gaussian smearing of 0.2 eV. Each energy had a search for lower electronic states. rev-vdW-DF2's also tested for a magnet, and the other methods have spin only where it found one. Wavenumbers are with the slab held still, so by the reduced mass the stretch of a bond to one of its atoms is too low, by up to about half where that atom is much the lighter. Reactants and products are each at their lowest found, and apart, from runs that aren't among those timed here. Atoms count as bonded within 1.22 times the sum of their covalent radii plus 0.1 Å, and hollows of different stacking aren't told apart.", "search": "The learned potential PET-MAD began 18 scans and 40 guesses with the bonds half made, and refined the lowest, which it also tried at 24 other places. Another learned potential climbed from 32 copies of the lowest tops. DFT tried 1 of the lowest paths, and a lower one may exist. Moves between sites and conformers are taken to be faster than the step. One calculator jumped between all these structures, which is the likely cause of any warning on its trajectory's energy.", "known_errors": ["Against 15 barriers of small molecules on Ru, Rh, Ir and NiAl, derived from measurements (three are those of functionals that match molecular beams, one of them RPBE), the mean absolute error was 0.41 eV (46% of the mean size) in rev-vdW-DF2, 0.50 (55%) in r²SCAN+rVV10, 0.35 (39%) in optB88-vdW and 0.16 (18%) in RPBE. On average rev-vdW-DF2 put the 7 from the gas 0.56 eV (77%) too low, the 5 splittings on the surface 0.29 eV (31%) too low and the 3 recombinations 0.28 eV (22%) too high. In rev-vdW-DF2, 29 differences between them of over 0.2 eV (0.87 on average) were 58% off, and 86% had the right sign. So rev-vdW-DF2 missed our pass mark (0.2 eV and 25%, with differences under 50% off and 85% right in sign). RPBE met it. Trends between faces are barely tested. No measured case had a halogen, a precursor or a large ligand, or was on Mo or a silicide.", "A random 162 steps were searched again on PET-MAD alone, about three times as hard and from another seed. In rev-vdW-DF2 its top was over 0.1 eV lower (about 14% of a typical barrier) in 24, and that much higher in 11. Only 10 of the lower ones were converged saddles that lead to the products, and those were at most 0.5 eV lower.", "As a test of the program alone, VASP made r²SCAN+rVV10 single points on the same structures for 1099 steps of smaller fragments without spin. Its barriers differed from our DFT code's by a mean 0.004 eV (0.6% of their mean size), and by at most 0.03."], "outcome": "On the lowest proposed path DFT couldn't converge this step's saddle, so the barrier is only an estimate, which may be too high or too low. The top is no stationary point: DFT relaxed it with its reacting coordinates held where PET-MAD's path was highest, and with springs on any other bond within the adsorbate that was about to part. ", "reaction_energy_eV": {"rev-vdW-DF2": -0.73, "r²SCAN+rVV10": -0.85, "optB88-vdW": -0.75, "signs": "agree"}, "in_rev-vdW-DF2": {"apart": {"SiIN(C(CH3)(NCH(CH3)2))(CH(CH3)2)*": "N to 1 Si; Si to 2 Si; I to 1 Ni", "iPr-amd*": "N to 1 Si (×2)", "SiI*": "Si to 2 Ni and 2 Si"}, "at_the_top": {"bonds_to_the_slab_Å": {"N6–Si(s)": [1.91], "N17–Ni(s)": [2.07], "Si18–Si(s)": [2.32, 2.34], "Si18–Ni(s)": [2.81], "I19–Ni(s)": [2.63]}, "own_bonds_Å": {"C1–C5": 1.51, "C5–N6": 1.34, "N6–C7": 1.49, "C7–C9": 1.52, "C7–C13": 1.53, "C5–N17": 1.36, "N17–Si18": 2.24, "Si18–I19": 3.0, "N17–C20": 1.51, "C20–C22": 1.53, "C20–C26": 1.54}, "bader_charge_e": -0.78, "bader_charges_e": {"C1": 0.02, "C5": 0.96, "N6": -1.34, "C7": 0.33, "C9": 0.0, "C13": 0.01, "N17": -1.15, "Si18": 0.32, "I19": -0.38, "C20": 0.28, "C22": 0.02, "C26": 0.01}, "work_function_eV": {"clean": 5.02, "with_it": 3.89}, "d_band_centre_of_the_bonded_atoms_when_clean_eV": -1.94, "largest_move_of_a_slab_atom_Å": 0.52, "structure_Å": "C1 0.00 0.00 4.26; H2 0.94 0.29 4.74; H3 -0.30 -0.97 4.65; H4 -0.77 0.73 4.55; C5 0.15 -0.04 2.76; N6 0.46 1.08 2.08; C7 0.57 2.34 2.87; H8 0.73 2.06 3.91; C9 1.81 3.14 2.48; H10 1.82 3.42 1.42; H11 2.72 2.55 2.68; H12 1.86 4.07 3.07; C13 -0.75 3.12 2.83; H14 -0.67 4.05 3.42; H15 -1.01 3.40 1.79; H16 -1.58 2.52 3.21; N17 -0.11 -1.18 2.07; Si18 -2.14 -0.90 1.16; I19 -4.85 -0.68 2.43; C20 -0.11 -2.52 2.77; H21 -0.24 -3.21 1.91; C22 1.25 -2.85 3.38; H23 1.46 -2.26 4.29; H24 1.27 -3.92 3.66; H25 2.06 -2.68 2.66; C26 -1.28 -2.83 3.72; H27 -2.17 -2.22 3.50; H28 -1.57 -3.88 3.58; H29 -1.03 -2.70 4.78; Si(s) 0.79 0.92 0.21; Ni(s) 0.63 -1.33 0.14; Ni(s) -3.19 -1.01 -1.45; Si(s) -2.93 0.96 0.02; Si(s) -2.63 -2.89 0.01; Ni(s) -5.18 0.61 0.16"}}, "notes": ["Whatever has over nine atoms other than H is in a wider cell than the rest. Each energy is taken against its own cell's clean slab."], "doubts": ["Some of these results are doubtful; see the notes after them."], "notes_on_the_results": {"doubts": ["The top moves distant atoms of the slab by up to 0.44 Å, so its energy may include a change of the face itself."]}, "run_times": ["a search for a fragment's poses with the learned potential PET-MAD (149 atoms): 1,846 s on 16 vCPUs (Intel Xeon).", "a search for a step's saddles with the learned potential PET-MAD (149 atoms): 1,720 s on 16 vCPUs (Intel Xeon).", "rev-vdW-DF2 search for a saddle and its ends in our DFT code, with the learned potential PET-MAD choosing the steps, 2 runs (149 atoms): 1,277 to 5,299 s each on 16 vCPUs (AMD EPYC, Intel Xeon).", "rev-vdW-DF2 relaxation of a slab in our DFT code (120 atoms): 128 s on 16 vCPUs (Intel Xeon).", "rev-vdW-DF2 single point on a slab in our DFT code, with a search for lower electronic states, 2 runs (120 atoms): 95 to 746 s each on 16 vCPUs (Intel Xeon).", "r²SCAN+rVV10 single point on a slab in our DFT code, with a search for lower electronic states, 2 runs (120 to 149 atoms): 302 to 472 s each on 16 vCPUs (AMD EPYC, Intel Xeon).", "optB88-vdW single point on a slab in our DFT code, with a search for lower electronic states, 2 runs (120 to 149 atoms): 124 to 143 s each on 16 vCPUs (AMD EPYC, Intel Xeon).", "RPBE single point on a slab in our DFT code, with a search for lower electronic states, 2 runs (120 to 149 atoms): 119 to 188 s each on 16 vCPUs (Intel Xeon).", "searches for saddles and their ends with a learned potential, and not DFT (149 atoms): 41 s on one shared H100.", "a run of our DFT code that needed more memory (149 atoms): 496 s on 16 vCPUs (AMD EPYC).", "rev-vdW-DF2 single point on a slab in our DFT code, with a search for lower electronic states (149 atoms): 333 s on 32 vCPUs (AMD EPYC).", "rev-vdW-DF2 force constants of an adsorbate by finite differences in our DFT code, 5 runs (149 atoms): 1,162 to 4,767 s each on 16 vCPUs (AMD EPYC, Intel Xeon)."]}